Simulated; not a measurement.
{"subject": "Diffusion of Ru along the Σ5 (210)[001] symmetric tilt boundary of Mo (bcc)", "series": ["Solutes and the host's own atoms diffusing along the Σ5 (210)[001] symmetric tilt boundary of Mo (bcc), in which the moving element changes", "Diffusion of Ru along grain boundaries of Mo (bcc), in which the boundary changes", "Diffusion of Ru along the Σ5 (210)[001] symmetric tilt boundary of metals, in which the host changes"], "method": "Plane-wave PAW r²SCAN, at a cutoff of 450 eV, with no spin–orbit coupling, zero-point energy, tunnelling or entropy. The periodic cell has 146 sites and one defect, 7.0 Å from its images. Its size is fixed, as are the atoms at its second boundary, 13.1 Å away. The perfect crystal's cell has 128 sites, and meshes that are about as dense. A learned potential proposed the defect's forms and the hops between them, some of several atoms at once, within about 4.5 Å of the boundary. An optimiser of ours then relaxed on r²SCAN's forces the forms that might be lowest, and the forms and saddles of the lowest routes, aiming at 0.03 eV/Å, on 4 k-points and with a Gaussian smearing of 0.25 eV. Those runs had no spin. It passed by those of the host's hops that the potential, corrected by the case's DFT results, put about 0.3 eV or more under their route's top. For some lesser hop it found only a path that stays under the route's top, and no saddle. Hops in which atoms pass from site to site in a ring round the cell were left out. Each relaxed hop was traced from end to end, in steps that move no atom by more than about 1 Å, so a short one may have no points but its ends and its top. No frequencies were calculated. Each energy is a single point on 24 k-points, with a search for lower electronic states, extrapolated from a smearing of 0.15 eV. There the program solves a few k-points and interpolates to the rest, and the search's trials take a coarser mesh. The other methods are such single points on r²SCAN's deciding structures, on 24 k-points, scaled to their own volume of Mo: PBEsol (360 eV, lengths × 0.9932) and RPBE (360 eV, lengths × 1.008). Lengths, charges and moments are r²SCAN's. A route is a chain of hops that carries Ru on without end, at least partly along the named direction, and its migration barrier is its highest point over that defect's lowest form. A guest and its vacancy or extra atom travel together, within about half the cell's width, so routes on which they part are left out. Each activation energy counts from the lowest state in its own cell, so where the boundary binds the mover it can have a higher one than the crystal and still carry more. An activation energy adds the cost of forming that defect from the lowest state of Ru in the same cell, with the host's atoms taken from or given to the perfect crystal.", "known_errors": "In random cases without a gap, a second search, twice as hard and on another potential, changed the easiest direction's value by 0.03 eV on average (2% of the mean value), and by over 0.1 eV in 4 of 32, and the other direction's by 0.02 eV on average (1% of the mean value), and by over 0.1 eV in 3 of 32. In tests, mostly of metals' grain boundaries, a new search in a cell of about twice the area changed the easiest direction's value by 0.15 eV on average (8% of the mean value), and by over 0.1 eV in 7 of 12, and the other direction's by 0.13 eV on average (6% of the mean value), and by over 0.1 eV in 3 of 11. One ordered boundary or interface at 0 K isn't a real one, which is more disordered and has many routes.", "lab_check": "This sort missed its lab check, of activation energies in metals. Differences between guests in one metal were off by 0.41 eV, or 148% of their measured size. Differences between metals' self-diffusion were off by 0.50 eV, or 54% of their measured size. Most guests' measurements are of the triple product, which includes segregation, and were compared with the route's top over the guest in the perfect crystal. The median of three of our higher-energy boundaries stood for a polycrystal. Each was taken in its easiest direction, though a real polycrystal needs the harder ones too.", "clean_boundary": {"method": "r²SCAN", "crystal": "bcc", "sigma": 5, "disorientation_deg": 36.87, "energy_J_m2": 2.16, "excess_volume_A": 0.24, "work_of_separation_J_m2": 4.6, "roomiest_hole_radius_A": 2.07, "roomiest_hole_radius_in_the_bulk_A": 1.76, "repeat_in_coincidence_cells": 4, "found_by": "A search of 8,089 trials on interatomic potentials, ranked by the learned PET-MAD, varied the grains' slide, the boundary's number of atoms and its repeat, at the crystal's composition. r²SCAN relaxed the lowest candidates, and this is the lowest of those that ended soundly, or the simplest that ties with it. Another form lies within 3% of its energy."}, "doubts": ["Some of these results are doubtful; see the notes after them."], "in_the_perfect_crystal": [{"defect": "Ru on a site", "searched": {"PET-MAD": {"starts": 5, "forms": 1}, "r²SCAN": {"forms": 1}}, "forms": [{"form": "A", "Ru": {"neighbours_A": {"Mo": [2.74, 2.74, 2.74, 2.74, 2.74, 2.74, 2.74, 2.75, 3.12, 3.12, 3.12, 3.12, 3.12, 3.12]}, "next_atom_beyond_those_A": 4.45, "Voronoi_volume_A3": 15.7, "from_the_nearest_Mo_site_A": 0.0, "Bader_charge_e": -0.86}, "over_the_lowest_form_eV": {"r²SCAN": 0.0}}], "lowest_form_over_the_lowest_state_of_Ru_here_eV": {"r²SCAN": 0.0, "PBEsol": 0.0, "RPBE": 0.0}}, {"defect": "Ru in place of Mo, with one Mo vacancy", "searched": {"PET-MAD": {"starts": 25, "forms": 5, "paths": 10}, "r²SCAN": {"forms": 2, "paths": 2, "further_tops_looked_at": 1}}, "forms": [{"form": "A", "Ru": {"neighbours_A": {"Mo": [2.69, 2.71, 2.72, 2.72, 2.73, 2.73, 2.73, 3.11, 3.12, 3.12, 3.13, 3.13, 3.13]}, "next_atom_beyond_those_A": 4.44, "Voronoi_volume_A3": 17.0, "from_the_nearest_Mo_site_A": 0.01, "Bader_charge_e": -0.82}, "emptiest_Mo_site_before_it_was_emptied": {"neighbours_A": {"Mo": [2.73, 2.73, 2.73, 2.73, 2.73, 2.73, 2.73, 2.73, 3.15, 3.15, 3.15, 3.15, 3.15, 3.15]}, "next_atom_beyond_those_A": 4.46, "Voronoi_volume_A3": 15.6}, "nearest_atom_to_that_site_now_A": 2.69, "Ru_to_that_A": 2.74, "over_the_lowest_form_eV": {"r²SCAN": 0.0}}, {"form": "B", "Ru": {"neighbours_A": {"Mo": [2.69, 2.69, 2.7, 2.7, 2.77, 2.77, 2.77, 2.77, 3.12, 3.12, 3.12, 3.12, 3.18]}, "next_atom_beyond_those_A": 4.39, "Voronoi_volume_A3": 15.9, "from_the_nearest_Mo_site_A": 0.05, "Bader_charge_e": -0.93}, "emptiest_Mo_site_before_it_was_emptied": {"neighbours_A": {"Mo": [2.73, 2.73, 2.73, 2.73, 2.73, 2.73, 2.73, 2.73, 3.15, 3.15, 3.15, 3.15, 3.15, 3.15]}, "next_atom_beyond_those_A": 4.46, "Voronoi_volume_A3": 15.6}, "nearest_atom_to_that_site_now_A": 2.7, "Ru_to_that_A": 3.1, "over_the_lowest_form_eV": {"r²SCAN": 0.2}}], "lowest_form_over_the_lowest_state_of_Ru_here_eV": {"r²SCAN": 2.68, "PBEsol": 2.62, "RPBE": 2.41}, "main_hops": [{"hop": 1, "between_forms": ["A", "A"], "atoms_that_move_A": [["Ru", 2.75]], "Ru_at_the_top": {"neighbours_A": {"Mo": [2.65, 2.65, 2.65, 2.65, 2.65, 2.65]}, "next_atom_beyond_those_A": 3.34, "Voronoi_volume_A3": 19.0, "Bader_charge_e": -0.61}, "top_over_its_two_ends_eV": {"r²SCAN": [1.16, 1.16]}, "top_over_the_lowest_form_eV": {"r²SCAN": 1.16}}, {"hop": 2, "between_forms": ["A", "B"], "atoms_that_move_A": [["Mo", 2.67]], "Mo_at_the_top": {"neighbours_A": {"Mo": [2.62, 2.63, 2.68, 2.69, 2.72], "Ru": [2.64]}, "next_atom_beyond_those_A": 3.24, "Voronoi_volume_A3": 19.2, "Bader_charge_e": 0.22}, "top_over_its_two_ends_eV": {"r²SCAN": [1.24, 1.05]}, "top_over_the_lowest_form_eV": {"r²SCAN": 1.24}}], "lowest_route_in_any_direction": {"hops_in_a_repeat": 5, "repeat_A": 2.74, "highest_hop": 2, "migration_barrier_eV": {"r²SCAN": 1.24, "PBEsol": 1.13, "RPBE": 1.09}}}, {"defect": "Ru as an interstitial, or on a site beside an interstitial Mo atom", "not_calculated": "The learned potential put this defect's forms, and any routes that it found, over 1 eV above another's."}], "at_the_boundary": [{"defect": "Ru on a site", "searched": {"PET-MAD": {"starts": 43, "forms": 27}, "r²SCAN": {"forms": 3}}, "forms": [{"form": "A", "Ru": {"height_A": 0.42, "neighbours_A": {"Mo": [2.51, 2.53, 2.59, 2.65, 2.66, 2.7, 2.79, 2.83, 2.85, 3.12]}, "next_atom_beyond_those_A": 3.5, "Voronoi_volume_A3": 15.2, "from_the_nearest_Mo_site_A": 0.23, "Bader_charge_e": -0.88}, "over_the_lowest_form_eV": {"r²SCAN": 0.0}}], "lowest_form_over_the_lowest_state_of_Ru_here_eV": {"r²SCAN": 0.0, "PBEsol": 0.0, "RPBE": 0.0}}, {"defect": "Ru in place of Mo, with one Mo vacancy", "searched": {"PET-MAD": {"starts": 329, "forms": 357, "paths": 685}, "r²SCAN": {"forms": 49, "paths": 24, "further_tops_looked_at": 32}}, "forms": [{"form": "A", "Ru": {"height_A": 1.08, "neighbours_A": {"Mo": [2.54, 2.56, 2.65, 2.67, 2.69, 2.8, 2.86, 2.9, 3.05, 3.12, 3.14, 3.19]}, "next_atom_beyond_those_A": 4.16, "Voronoi_volume_A3": 15.8, "from_the_nearest_Mo_site_A": 0.23, "Bader_charge_e": -0.91}, "emptiest_Mo_site_before_it_was_emptied": {"height_A": 0.29, "neighbours_A": {"Mo": [2.51, 2.57, 2.59, 2.64, 2.72, 2.76, 2.78, 2.94, 3.03]}, "next_atom_beyond_those_A": 3.26, "Voronoi_volume_A3": 15.8}, "nearest_atom_to_that_site_now_A": 1.54, "Ru_to_that_A": 3.15, "host_atoms_well_off_their_sites": 3, "over_the_lowest_form_eV": {"r²SCAN": 0.0}}, {"form": "B", "Ru": {"height_A": 1.07, "neighbours_A": {"Mo": [2.55, 2.58, 2.65, 2.65, 2.68, 2.81, 2.86, 2.89, 3.05, 3.12, 3.13, 3.19]}, "next_atom_beyond_those_A": 4.18, "Voronoi_volume_A3": 15.8, "from_the_nearest_Mo_site_A": 0.26, "Bader_charge_e": -0.91}, "emptiest_Mo_site_before_it_was_emptied": {"height_A": 0.13, "neighbours_A": {"Mo": [2.51, 2.57, 2.58, 2.64, 2.73, 2.82, 2.86, 3.0, 3.04]}, "next_atom_beyond_those_A": 3.26, "Voronoi_volume_A3": 16.4}, "nearest_atom_to_that_site_now_A": 1.5, "Ru_to_that_A": 3.48, "host_atoms_well_off_their_sites": 2, "over_the_lowest_form_eV": {"r²SCAN": 0.05}}, {"form": "C", "Ru": {"height_A": 1.08, "neighbours_A": {"Mo": [2.53, 2.59, 2.63, 2.66, 2.68, 2.83, 2.84, 2.89, 3.08, 3.1, 3.12, 3.18]}, "next_atom_beyond_those_A": 4.13, "Voronoi_volume_A3": 15.8, "from_the_nearest_Mo_site_A": 0.25, "Bader_charge_e": -0.9}, "emptiest_Mo_site_before_it_was_emptied": {"height_A": 0.29, "neighbours_A": {"Mo": [2.51, 2.57, 2.59, 2.64, 2.72, 2.76, 2.78, 2.94, 3.03]}, "next_atom_beyond_those_A": 3.26, "Voronoi_volume_A3": 15.8}, "nearest_atom_to_that_site_now_A": 1.56, "Ru_to_that_A": 3.27, "host_atoms_well_off_their_sites": 2, "over_the_lowest_form_eV": {"r²SCAN": 0.14}}, {"form": "D", "Ru": {"height_A": 1.1, "neighbours_A": {"Mo": [2.55, 2.56, 2.6, 2.61, 2.61, 2.72, 2.79, 2.87, 3.08, 3.16]}, "next_atom_beyond_those_A": 3.25, "Voronoi_volume_A3": 15.3, "from_the_nearest_Mo_site_A": 0.22, "Bader_charge_e": -0.98}, "emptiest_Mo_site_before_it_was_emptied": {"height_A": 1.04, "neighbours_A": {"Mo": [2.57, 2.63, 2.65, 2.65, 2.69, 2.79, 2.83, 3.03, 3.06, 3.11, 3.13, 3.17, 3.32]}, "next_atom_beyond_those_A": 4.13, "Voronoi_volume_A3": 15.8}, "nearest_atom_to_that_site_now_A": 2.43, "Ru_to_that_A": 3.27, "over_the_lowest_form_eV": {"r²SCAN": 1.32}}, {"form": "E", "Ru": {"height_A": 1.37, "neighbours_A": {"Mo": [2.71, 2.77, 2.77, 2.82, 2.84, 2.85, 2.91, 3.07, 3.11, 3.17, 3.17, 3.26, 3.29]}, "next_atom_beyond_those_A": 3.95, "Voronoi_volume_A3": 18.2, "from_the_nearest_Mo_site_A": 0.15, "Bader_charge_e": -0.75}, "emptiest_Mo_site_before_it_was_emptied": {"height_A": 1.01, "neighbours_A": {"Mo": [2.57, 2.58, 2.64, 2.65, 2.72, 2.75, 2.8, 3.01, 3.05, 3.17, 3.19]}, "next_atom_beyond_those_A": 3.34, "Voronoi_volume_A3": 16.0}, "nearest_atom_to_that_site_now_A": 1.98, "Ru_to_that_A": 2.74, "over_the_lowest_form_eV": {"r²SCAN": 1.59}}, {"form": "F", "Ru": {"height_A": 1.07, "neighbours_A": {"Mo": [2.44, 2.55, 2.61, 2.62, 2.64, 2.65]}, "next_atom_beyond_those_A": 2.92, "Voronoi_volume_A3": 15.8, "from_the_nearest_Mo_site_A": 0.15, "Bader_charge_e": -0.87}, "emptiest_Mo_site_before_it_was_emptied": {"height_A": 1.04, "neighbours_A": {"Mo": [2.57, 2.63, 2.65, 2.65, 2.69, 2.79, 2.83, 3.03, 3.06, 3.11, 3.13, 3.17, 3.32]}, "next_atom_beyond_those_A": 4.13, "Voronoi_volume_A3": 15.8}, "nearest_atom_to_that_site_now_A": 2.19, "Ru_to_that_A": 2.68, "host_atoms_well_off_their_sites": 2, "over_the_lowest_form_eV": {"r²SCAN": 1.89}}], "main_hops": [{"hop": 1, "between_forms": ["F", "C"], "atoms_that_move_A": [["Ru", 2.67], ["Mo", 2.14], ["Mo", 1.12]], "Ru_at_the_top": {"height_A": 0.09, "neighbours_A": {"Mo": [2.6, 2.61, 2.62, 2.62, 2.64]}, "next_atom_beyond_those_A": 2.99, "Voronoi_volume_A3": 18.2, "Bader_charge_e": -0.7}, "top_over_its_two_ends_eV": {"r²SCAN": [0.66, 2.41]}, "top_over_the_lowest_form_eV": {"r²SCAN": 2.54}}, {"hop": 2, "between_forms": ["D", "E"], "atoms_that_move_A": [["Mo", 2.94], ["Ru", 2.65], ["Mo", 0.81]], "Ru_at_the_top": {"height_A": 1.12, "neighbours_A": {"Mo": [2.5, 2.54, 2.58, 2.62, 2.71, 2.76, 2.84, 3.01, 3.02]}, "next_atom_beyond_those_A": 3.4, "Voronoi_volume_A3": 17.3, "Bader_charge_e": -0.79}, "top_over_its_two_ends_eV": {"r²SCAN": [1.77, 1.49]}, "top_over_the_lowest_form_eV": {"r²SCAN": 3.09}}], "lowest_route_along_[001]": {"highest_hop": 1, "migration_barrier_eV": {"r²SCAN": 2.54, "PBEsol": 2.53, "RPBE": 2.36}}, "lowest_route_along_[1-20]": {"hops_in_a_repeat": 17, "repeat_A": {"[001]": 0.0, "[1-20]": 7.04}, "highest_hop": 2, "migration_barrier_eV": {"r²SCAN": 3.09, "PBEsol": 3.13, "RPBE": 2.88}}}, {"defect": "Ru as an interstitial, or on a site beside an interstitial Mo atom", "searched": {"PET-MAD": {"starts": 338, "forms": 163, "paths": 1051}, "r²SCAN": {"forms": 18, "paths": 13, "further_tops_looked_at": 52}}, "forms": [{"form": "A", "Ru": {"height_A": 0.0, "neighbours_A": {"Mo": [2.3, 2.3, 2.58, 2.58, 2.78, 2.78, 2.9, 2.9, 2.92, 2.92]}, "next_atom_beyond_those_A": 3.82, "Voronoi_volume_A3": 14.2, "from_the_nearest_Mo_site_A": 1.75, "Bader_charge_e": -1.02}, "over_the_lowest_form_eV": {"r²SCAN": 0.0}}, {"form": "B", "Ru": {"height_A": 0.0, "neighbours_A": {"Mo": [2.3, 2.3, 2.58, 2.59, 2.78, 2.79, 2.9, 2.9, 2.91, 2.92]}, "next_atom_beyond_those_A": 3.82, "Voronoi_volume_A3": 14.3, "from_the_nearest_Mo_site_A": 1.69, "Bader_charge_e": -1.01}, "over_the_lowest_form_eV": {"r²SCAN": 0.09}}, {"form": "C", "Ru": {"height_A": 0.24, "neighbours_A": {"Mo": [2.32, 2.41, 2.41, 2.6, 2.72, 2.73]}, "next_atom_beyond_those_A": 3.07, "Voronoi_volume_A3": 15.3, "from_the_nearest_Mo_site_A": 1.74, "Bader_charge_e": -0.84}, "over_the_lowest_form_eV": {"r²SCAN": 0.29}}, {"form": "D", "Ru": {"height_A": 0.03, "neighbours_A": {"Mo": [2.29, 2.45, 2.54, 2.54, 2.59]}, "next_atom_beyond_those_A": 2.91, "Voronoi_volume_A3": 15.6, "from_the_nearest_Mo_site_A": 1.55, "Bader_charge_e": -0.85}, "over_the_lowest_form_eV": {"r²SCAN": 0.4}}, {"form": "E", "Ru": {"height_A": 0.53, "neighbours_A": {"Mo": [2.46, 2.52, 2.55, 2.62, 2.62, 2.69, 2.81, 2.85, 2.97, 2.98, 3.07]}, "next_atom_beyond_those_A": 3.97, "Voronoi_volume_A3": 14.9, "from_the_nearest_Mo_site_A": 0.91, "Bader_charge_e": -0.84}, "Mo_atom_farthest_off_a_site": {"height_A": 0.07, "neighbours_A": {"Mo": [2.27, 2.54, 2.57, 2.59], "Ru": [2.52]}, "next_atom_beyond_those_A": 2.95, "Voronoi_volume_A3": 15.9, "from_the_nearest_Mo_site_A": 1.56}, "Ru_to_that_A": 2.52, "host_atoms_well_off_their_sites": 1, "over_the_lowest_form_eV": {"r²SCAN": 0.67}}, {"form": "F", "Ru": {"height_A": 1.18, "neighbours_A": {"Mo": [2.58, 2.6, 2.63, 2.67, 2.74, 2.82, 2.84, 2.9, 2.96, 3.05, 3.07, 3.09, 3.23]}, "next_atom_beyond_those_A": 3.96, "Voronoi_volume_A3": 15.5, "from_the_nearest_Mo_site_A": 0.17, "Bader_charge_e": -0.86}, "Mo_atom_farthest_off_a_site": {"height_A": 0.09, "neighbours_A": {"Mo": [2.3, 2.34]}, "next_atom_beyond_those_A": 2.6, "Voronoi_volume_A3": 14.8, "from_the_nearest_Mo_site_A": 1.6}, "Ru_to_that_A": 2.74, "host_atoms_well_off_their_sites": 1, "over_the_lowest_form_eV": {"r²SCAN": 0.84}}], "main_hops": [{"hop": 1, "between_forms": ["D", "B"], "atoms_that_move_A": [["Ru", 2.25]], "Ru_at_the_top": {"height_A": 0.03, "neighbours_A": {"Mo": [2.29, 2.45, 2.54, 2.54, 2.59]}, "next_atom_beyond_those_A": 2.91, "Voronoi_volume_A3": 15.6, "Bader_charge_e": -0.85}, "top": "Its higher end, as no barrier was found between the two.", "top_over_its_two_ends_eV": {"r²SCAN": [0.0, 0.31]}, "top_over_the_lowest_form_eV": {"r²SCAN": 0.4}}, {"hop": 2, "between_forms": ["D", "one that isn't listed"], "atoms_that_move_A": [["Ru", 2.96], ["Mo", 0.84], ["Mo", 0.82]], "Ru_at_the_top": {"height_A": 0.03, "neighbours_A": {"Mo": [2.28, 2.47, 2.52, 2.55, 2.58]}, "next_atom_beyond_those_A": 2.91, "Voronoi_volume_A3": 15.6, "Bader_charge_e": -0.85}, "top": "Its higher end, as no barrier was found between the two.", "top_over_the_lowest_form_eV": {"r²SCAN": 0.42}}, {"hop": 3, "between_forms": ["one that isn't listed", "B"], "atoms_that_move_A": [["Ru", 2.43]], "Ru_at_the_top": {"height_A": 0.12, "neighbours_A": {"Mo": [2.29, 2.32, 2.54, 2.61, 2.74, 2.87]}, "next_atom_beyond_those_A": 2.93, "Voronoi_volume_A3": 15.1, "Bader_charge_e": -0.9}, "top_over_the_lowest_form_eV": {"r²SCAN": 0.43}}, {"hop": 4, "between_forms": ["C", "D"], "atoms_that_move_A": [["Ru", 1.78], ["Mo", 0.81]], "Ru_at_the_top": {"height_A": 0.06, "neighbours_A": {"Mo": [2.28, 2.4, 2.55, 2.56, 2.64, 2.85]}, "next_atom_beyond_those_A": 2.93, "Voronoi_volume_A3": 15.4, "Bader_charge_e": -0.86}, "top_over_its_two_ends_eV": {"r²SCAN": [0.14, 0.03]}, "top_over_the_lowest_form_eV": {"r²SCAN": 0.44}}, {"hop": 5, "between_forms": ["B", "F"], "atoms_that_move_A": [["Ru", 3.04], ["Mo", 2.71], ["Mo", 2.65]], "Ru_at_the_top": {"height_A": 0.92, "neighbours_A": {"Mo": [2.37, 2.42, 2.46, 2.66, 2.87, 2.88, 2.98, 2.98]}, "next_atom_beyond_those_A": 3.01, "Voronoi_volume_A3": 15.5, "Bader_charge_e": -0.86}, "top_over_its_two_ends_eV": {"r²SCAN": [1.78, 1.02]}, "top_over_the_lowest_form_eV": {"r²SCAN": 1.87}}, {"hop": 6, "between_forms": ["E", "F"], "atoms_that_move_A": [["Ru", 2.6], ["Mo", 2.6], ["Mo", 2.0]], "Ru_at_the_top": {"height_A": 0.98, "neighbours_A": {"Mo": [2.4, 2.44, 2.45, 2.52, 2.59, 2.79, 2.91, 3.0]}, "next_atom_beyond_those_A": 3.13, "Voronoi_volume_A3": 14.8, "Bader_charge_e": -0.84}, "top_over_its_two_ends_eV": {"r²SCAN": [1.21, 1.04]}, "top_over_the_lowest_form_eV": {"r²SCAN": 1.88}}], "lowest_route_along_[001]": {"hops_in_a_repeat": 7, "repeat_A": {"[001]": 12.6, "[1-20]": 0.0}, "highest_hop": 4, "migration_barrier_eV": {"r²SCAN": 0.44, "PBEsol": 0.39, "RPBE": 0.35}}, "lowest_route_along_[1-20]": {"hops_in_a_repeat": 10, "repeat_A": {"[001]": 0.0, "[1-20]": 7.05}, "highest_hop": 6, "migration_barrier_eV": {"r²SCAN": 1.88, "PBEsol": 1.73, "RPBE": 1.66}}}], "result": {"in the perfect crystal": {"carried_in_r²SCAN_by": "Ru in place of Mo, with one Mo vacancy", "activation_energy_eV": {"r²SCAN": 3.93, "PBEsol": 3.76, "RPBE": 3.5}}, "along [001]": {"carried_in_r²SCAN_by": "Ru as an interstitial, or on a site beside an interstitial Mo atom", "activation_energy_eV": {"r²SCAN": 1.85, "PBEsol": 1.94, "RPBE": 1.75}}, "along [1-20]": {"carried_in_r²SCAN_by": "Ru as an interstitial, or on a site beside an interstitial Mo atom", "activation_energy_eV": {"r²SCAN": 3.29, "PBEsol": 3.28, "RPBE": 3.06}}, "segregation_energy_eV_negative_if_bound": {"r²SCAN": -0.96, "PBEsol": -0.93, "RPBE": -0.91}, "easiest_top_over_the_lowest_state_in_the_perfect_crystal_eV": {"r²SCAN": 0.89, "PBEsol": 1.01, "RPBE": 0.84}, "easiest_direction_less_the_perfect_crystal_eV": {"r²SCAN": -2.08, "PBEsol": -1.82, "RPBE": -1.75}, "agreement": "The methods agree on the sign. In r²SCAN, PBEsol and RPBE the activation energy is lower along the boundary. They span 0.33 eV, or 16% of the largest.", "with_the_segregation_energy_counted": {"about": "That difference plus the segregation energy is the change in the activation energy of the flux of Ru, while it's dilute and in equilibrium with the perfect crystal. A strongly bound one soon fills its sites, and then gains less.", "easiest_direction_less_the_perfect_crystal_eV": {"r²SCAN": -3.04, "PBEsol": -2.74, "RPBE": -2.65}, "agreement": "The methods agree on the sign. In r²SCAN, PBEsol and RPBE that flux has a lower activation energy along the boundary. They span 0.39 eV, or 13% of the largest."}, "log10_rates": {"about": "The common logarithm of (kT/h) exp(−E/kT), per second, with that activation energy as E. The prefactor is assumed, and entropies and correlation are left out, so it may be off by a few powers of ten.", "at_100_C": {"easiest direction": {"r²SCAN": -12.1, "PBEsol": -13.3, "RPBE": -10.7, "spread": 2.6}, "perfect crystal": {"r²SCAN": -40.2, "PBEsol": -37.9, "RPBE": -34.4, "spread": 5.8}}, "at_400_C": {"easiest direction": {"r²SCAN": -0.7, "PBEsol": -1.4, "RPBE": 0.0, "spread": 1.4}, "perfect crystal": {"r²SCAN": -16.3, "PBEsol": -15.0, "RPBE": -13.1, "spread": 3.2}}}}, "structures": {"of": "Ru as an interstitial, or on a site beside an interstitial Mo atom, at the boundary, relaxed in r²SCAN", "cell_A": [[12.6031, 0.0, 0.0], [0.0, 7.0453, 0.0], [0.0, 0.0, 26.1918]], "boundary_at_z_A": 13.1, "symbols": "Mo Mo Mo Mo Mo Mo Mo Mo Mo Mo Mo Mo Mo Mo Mo Mo Mo Mo Mo Mo Mo Mo Mo Mo Mo Mo Mo Mo Mo Mo Mo Mo Mo Mo Mo Mo Mo Mo Mo Mo Mo Mo Mo Mo Mo Mo Mo Mo Mo Mo Mo Mo Mo Mo Mo Mo Mo Mo Mo Mo Mo Mo Mo Mo Mo Mo Mo Mo Mo Mo Mo Mo Mo Mo Mo Mo Mo Mo Mo Mo Mo Mo Mo Mo Mo Mo Mo Mo Mo Mo Mo Mo Mo Mo Mo Mo Mo Mo Mo Mo Mo Mo Mo Mo Mo Mo Mo Mo Mo Mo Mo Mo Mo Mo Mo Mo Mo Mo Mo Mo Mo Mo Mo Mo Mo Mo Mo Mo Mo Mo Mo Mo Mo Mo Mo Mo Mo Mo Mo Mo Mo Mo Mo Mo Mo Mo Ru", "lowest_form_A": [[9.45, 1.68, 0.0], [4.4, 1.76, 0.13], [6.96, 1.77, 0.29], [11.81, 4.15, 1.01], [2.4, 4.18, 1.03], [8.64, 4.18, 1.04], [5.54, 4.22, 1.05], [0.78, 6.44, 1.41], [10.29, 6.4, 1.43], [3.93, 6.38, 1.48], [7.13, 6.35, 1.51], [11.78, 6.35, 24.68], [2.38, 6.38, 24.72], [8.61, 6.4, 24.76], [5.52, 6.44, 24.79], [0.76, 4.22, 25.15], [10.26, 4.18, 25.15], [3.9, 4.18, 25.16], [7.09, 4.15, 25.18], [11.94, 1.77, 25.9], [1.9, 1.76, 26.06], [11.84, 1.42, 2.26], [2.46, 1.41, 2.36], [8.68, 1.39, 2.44], [5.56, 1.39, 2.48], [0.84, 3.53, 3.01], [10.27, 3.52, 3.02], [4.01, 3.54, 3.06], [7.12, 3.53, 3.08], [11.88, 5.67, 3.63], [2.42, 5.67, 3.68], [8.72, 5.66, 3.7], [5.57, 5.66, 3.73], [0.86, 0.7, 4.37], [10.31, 0.69, 4.39], [4.0, 0.7, 4.44], [7.15, 0.7, 4.45], [11.89, 2.84, 5.07], [2.44, 2.84, 5.11], [8.73, 2.84, 5.15], [5.59, 2.84, 5.18], [0.88, 4.94, 5.77], [10.32, 4.93, 5.78], [4.03, 4.94, 5.83], [7.17, 4.95, 5.85], [11.91, 7.05, 6.44], [2.46, 0.01, 6.5], [8.75, 7.04, 6.53], [5.6, 0.0, 6.57], [0.9, 2.12, 7.17], [10.33, 2.12, 7.18], [4.04, 2.12, 7.25], [7.17, 2.11, 7.26], [11.92, 4.23, 7.84], [2.48, 4.22, 7.88], [8.76, 4.22, 7.93], [5.62, 4.23, 7.98], [0.92, 6.36, 8.56], [10.34, 6.34, 8.56], [4.07, 6.36, 8.65], [7.2, 6.35, 8.69], [11.98, 1.42, 9.19], [2.48, 1.41, 9.34], [8.78, 1.39, 9.32], [5.62, 1.38, 9.41], [0.9, 3.53, 9.95], [10.36, 3.54, 9.97], [4.04, 3.52, 10.04], [7.22, 3.52, 10.07], [11.98, 5.65, 10.55], [2.48, 5.66, 10.6], [8.85, 5.64, 10.72], [5.63, 5.63, 10.83], [0.97, 0.71, 11.55], [10.62, 0.72, 11.2], [4.06, 0.66, 11.65], [7.14, 0.61, 11.63], [11.94, 2.82, 11.97], [2.4, 2.92, 12.05], [8.78, 2.76, 12.01], [5.56, 2.9, 12.09], [0.72, 5.31, 12.77], [10.8, 4.99, 12.93], [3.16, 5.48, 13.1], [8.11, 4.99, 13.26], [5.59, 5.3, 13.42], [0.74, 2.9, 14.1], [10.13, 2.76, 14.18], [3.9, 2.92, 14.14], [6.96, 2.81, 14.23], [11.77, 0.61, 14.56], [2.24, 0.66, 14.54], [8.29, 0.72, 15.0], [5.33, 0.71, 14.64], [0.67, 5.62, 15.36], [10.06, 5.64, 15.47], [3.83, 5.66, 15.59], [6.93, 5.65, 15.64], [11.69, 3.52, 16.12], [2.26, 3.52, 16.15], [8.54, 3.54, 16.23], [5.4, 3.53, 16.24], [0.68, 1.38, 16.78], [10.12, 1.39, 16.87], [3.82, 1.41, 16.85], [6.93, 1.42, 17.0], [11.7, 6.35, 17.51], [2.24, 6.36, 17.54], [8.56, 6.33, 17.64], [5.38, 6.36, 17.63], [0.68, 4.22, 18.22], [10.14, 4.22, 18.26], [3.83, 4.22, 18.31], [6.99, 4.23, 18.36], [11.73, 2.11, 18.93], [2.26, 2.12, 18.94], [8.57, 2.12, 19.01], [5.4, 2.12, 19.02], [0.7, 0.0, 19.62], [10.16, 7.04, 19.66], [3.84, 0.01, 19.69], [7.0, 7.05, 19.75], [11.74, 4.94, 20.34], [2.28, 4.94, 20.36], [8.59, 4.93, 20.42], [5.43, 4.94, 20.42], [0.71, 2.84, 21.01], [10.17, 2.84, 21.05], [3.86, 2.84, 21.08], [7.01, 2.84, 21.12], [11.76, 0.69, 21.74], [2.3, 0.7, 21.76], [8.59, 0.69, 21.8], [5.45, 0.7, 21.82], [0.73, 5.66, 22.46], [10.19, 5.66, 22.49], [3.88, 5.66, 22.51], [7.03, 5.67, 22.56], [11.78, 3.53, 23.11], [2.3, 3.53, 23.13], [8.64, 3.52, 23.17], [5.46, 3.52, 23.18], [0.74, 1.38, 23.72], [10.22, 1.39, 23.75], [3.84, 1.41, 23.83], [7.06, 1.42, 23.93], [9.45, 0.14, 13.1]], "top_of_the_easiest_route_A": [[9.45, 1.68, 0.0], [4.4, 1.76, 0.13], [6.96, 1.77, 0.29], [11.81, 4.15, 1.01], [2.4, 4.18, 1.03], [8.64, 4.18, 1.04], [5.54, 4.22, 1.05], [0.78, 6.44, 1.41], [10.29, 6.4, 1.43], [3.93, 6.38, 1.48], [7.13, 6.35, 1.51], [11.78, 6.35, 24.68], [2.38, 6.38, 24.72], [8.61, 6.4, 24.76], [5.52, 6.44, 24.79], [0.76, 4.22, 25.15], [10.26, 4.18, 25.15], [3.9, 4.18, 25.16], [7.09, 4.15, 25.18], [11.94, 1.77, 25.9], [1.9, 1.76, 26.06], [11.81, 1.41, 2.26], [2.42, 1.4, 2.36], [8.65, 1.38, 2.44], [5.52, 1.38, 2.47], [0.81, 3.52, 3.01], [10.24, 3.52, 3.02], [3.97, 3.53, 3.06], [7.08, 3.52, 3.07], [11.83, 5.66, 3.64], [2.37, 5.66, 3.68], [8.67, 5.65, 3.7], [5.52, 5.65, 3.73], [0.79, 0.69, 4.38], [10.25, 0.68, 4.39], [3.94, 0.69, 4.43], [7.09, 0.69, 4.44], [11.82, 2.82, 5.08], [2.36, 2.82, 5.12], [8.66, 2.82, 5.13], [5.51, 2.83, 5.17], [0.79, 4.93, 5.78], [10.24, 4.92, 5.78], [3.93, 4.93, 5.83], [7.08, 4.93, 5.83], [11.82, 7.03, 6.47], [2.36, -0.01, 6.51], [8.65, 7.03, 6.5], [5.5, -0.01, 6.56], [0.79, 2.1, 7.19], [10.23, 2.09, 7.18], [3.93, 2.1, 7.25], [7.07, 2.1, 7.24], [11.81, 4.2, 7.85], [2.36, 4.21, 7.9], [8.65, 4.21, 7.89], [5.5, 4.2, 7.95], [0.78, 6.33, 8.59], [10.22, 6.33, 8.57], [3.93, 6.34, 8.65], [7.05, 6.34, 8.64], [11.8, 1.38, 9.27], [2.37, 1.38, 9.32], [8.6, 1.38, 9.28], [5.49, 1.36, 9.41], [0.76, 3.5, 9.98], [10.23, 3.49, 9.94], [3.92, 3.5, 10.04], [7.07, 3.5, 10.03], [11.8, 5.64, 10.55], [2.32, 5.62, 10.65], [8.64, 5.61, 10.6], [5.49, 5.6, 10.82], [0.91, 0.68, 11.43], [10.02, 0.7, 11.34], [3.97, 0.61, 11.68], [7.02, 0.62, 11.7], [11.8, 2.76, 11.97], [2.35, 2.83, 12.04], [8.65, 2.81, 12.02], [5.51, 2.92, 12.08], [0.5, 5.01, 12.8], [10.35, 4.98, 12.66], [2.94, 5.34, 13.16], [7.91, 5.34, 13.1], [5.45, 5.3, 13.41], [0.82, 2.8, 14.15], [10.24, 2.81, 14.14], [3.96, 2.86, 14.14], [7.08, 2.86, 14.14], [11.92, 0.78, 15.2], [2.37, 0.67, 14.61], [8.72, 0.66, 14.59], [5.54, 0.72, 14.62], [0.87, 5.65, 15.44], [10.25, 5.64, 15.38], [3.97, 5.69, 15.59], [7.1, 5.68, 15.56], [11.84, 3.61, 16.19], [2.4, 3.56, 16.17], [8.68, 3.55, 16.15], [5.53, 3.55, 16.2], [0.88, 1.46, 16.98], [10.21, 1.43, 16.93], [3.97, 1.42, 16.85], [7.11, 1.42, 16.84], [11.83, 6.34, 17.65], [2.38, 6.37, 17.57], [8.69, 6.36, 17.55], [5.54, 6.38, 17.58], [0.81, 4.26, 18.27], [10.24, 4.25, 18.26], [3.97, 4.24, 18.3], [7.1, 4.24, 18.29], [11.82, 2.15, 18.99], [2.4, 2.14, 18.98], [8.65, 2.13, 18.97], [5.53, 2.13, 18.98], [0.8, 0.02, 19.68], [10.23, 7.06, 19.68], [3.96, 0.02, 19.69], [7.1, 7.07, 19.69], [11.82, 4.96, 20.39], [2.38, 4.96, 20.38], [8.67, 4.96, 20.39], [5.53, 4.95, 20.4], [0.8, 2.86, 21.04], [10.23, 2.85, 21.05], [3.95, 2.85, 21.08], [7.09, 2.85, 21.09], [11.81, 0.71, 21.76], [2.38, 0.71, 21.78], [8.65, 0.71, 21.79], [5.52, 0.71, 21.8], [0.79, 5.67, 22.48], [10.23, 5.67, 22.49], [3.94, 5.67, 22.51], [7.08, 5.68, 22.54], [11.82, 3.53, 23.12], [2.34, 3.54, 23.14], [8.67, 3.54, 23.16], [5.5, 3.53, 23.18], [0.78, 1.39, 23.73], [10.25, 1.4, 23.75], [3.88, 1.41, 23.83], [7.1, 1.42, 23.92], [11.61, 0.12, 13.04]]}, "notes_on_the_results": {"doubts": ["For Ru in place of Mo, with one Mo vacancy, at the boundary: in this narrow cell it can travel through its periodic image, by a closed row of displaced atoms or by leaving a part of itself behind, which is no lone defect's route. Such forms, and the hops whose proposed paths do so, were set aside. ", "For Ru in place of Mo, with one Mo vacancy, at the boundary: its highest hop along [001] moves 3 atoms at once, by 5.9 Å in all, in a cell only 7.0 Å wide, so its barrier may depend on that width.", "For Ru in place of Mo, with one Mo vacancy, at the boundary: its highest hop along [1-20] moves 3 atoms at once, by 6.4 Å in all, in a cell only 7.0 Å wide, so its barrier may depend on that width.", "For Ru as an interstitial, or on a site beside an interstitial Mo atom, at the boundary: its highest hop along [1-20] moves 3 atoms at once, by 7.2 Å in all, in a cell only 7.0 Å wide, so its barrier may depend on that width."]}, "run_times": ["search for forms and paths on the learned potential PET-MAD, 32 runs (127 to 147 atoms): 2 to 2,220 s each on 8 vCPUs (AMD EPYC, Intel Xeon).", "search for forms and paths on the learned potential PET-MAD, 3 runs (145 to 147 atoms): 4,038 to 7,165 s each on 16 vCPUs (AMD EPYC).", "force constants on the learned potential PET-MAD, from which DFT's optimiser starts, 33 runs (145 to 147 atoms): 33 to 255 s each on 8 vCPUs (AMD EPYC, Intel Xeon).", "r²SCAN relaxations of forms, paths and saddles in the DFT code, 40 runs (145 to 147 atoms): 10 to 323 s each on one H100.", "r²SCAN single point, with a search for lower electronic states, in the DFT code, 25 runs (127 to 147 atoms): 34 to 55 s each on one H100.", "PBEsol stresses of the perfect crystal, for its lattice, in the DFT code (1 atoms): 5 s on 16 vCPUs (AMD EPYC).", "PBEsol single point, with a search for lower electronic states, in the DFT code, 14 runs (127 to 147 atoms): 24 to 33 s each on one H100.", "RPBE stresses of the perfect crystal, for its lattice, in the DFT code (1 atoms): 4 s on 16 vCPUs (AMD EPYC).", "RPBE single point, with a search for lower electronic states, in the DFT code, 14 runs (127 to 147 atoms): 18 to 35 s each on one H100.", "r²SCAN single point, with a search for lower electronic states, in the DFT code (146 atoms): 46 s on one H200.", "r²SCAN relaxations of forms, paths and saddles in the DFT code, 6 runs (127 to 128 atoms): 231 to 1,369 s each on 8 vCPUs (AMD EPYC 9755).", "r²SCAN single point, with a search for lower electronic states, in the DFT code (128 atoms): 265 s on 16 vCPUs (AMD EPYC).", "PBEsol single point, with a search for lower electronic states, in the DFT code (128 atoms): 26 s on one H200.", "RPBE single point, with a search for lower electronic states, in the DFT code (128 atoms): 15 s on one H200."]}